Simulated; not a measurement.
{"formula": "Rb2U2SnSe6", "space_group": "C2/m", "property": "orbital make-up of the electronic states", "method": {"name": "r²SCAN+rVV10, with Löwdin's projections of the states", "program": "our DFT code", "known_error": "In our tests on 61 crystals, our DFT code and VASP agreed within 0.05 eV on a centre and 1 point on a share nine times in ten, but another choice of orbitals often changes a share by 10 to 60% of itself, and typically moves a centre by 0.1 eV, or by 0.3 for an early metal's d and 0.7 for a metal's p."}, "notes": ["Our DFT code projects the states on free atoms' orbitals, made orthogonal by Löwdin's method, and our own script averages over energy, so counts and shares are approximate.", "A shell's centre is the mean energy of the middle 80% of its filled states, over all its element's atoms, and its marks are the means around their 10% and 90% points. Its count includes its share of the bonds, so a formally empty shell has one too.", "In reality the 5f states of U are much changed by spin–orbit coupling and by correlation, which are left out, so their figures are only a rough guide.", "Densities of states are of both spins, and are converged to about 5%, except beside narrow peaks and in dips. Those at the Fermi level are averaged over about 0.1 eV, so beside a steep edge they take in its tail.", "The empty d shell of Rb isn't projected on, though those of Ca, Sr and Ba are. So the other atoms' figures take in part of that weight, and can read up to about a fifth higher than they would beside one of those three.", "The rest of the states lies in shells that aren't named, such as most elements' outer s, or in no orbital, as between the atoms. Most metals' empty p shells aren't projected on, so their neighbours' counts and shares take in part of that weight.", "The d shell of U is wide enough to take in part of the neighbours' states, so its weight in the filled states and at the Fermi level can be too high.", "These states are calculated without spin–orbit coupling, which would split Rb 4p, Se 4p and Sn 5p.", "The remaining notes are on the crystal's structure and ground state.", "A partly filled 5f shell has several states in r²SCAN, and a calculation can end in one that is up to 0.1 eV per atom above the lowest, with another gap and another ranking of the magnetic orders.", "The ground state's moments on uranium are the spins alone, without the orbital moments that spin–orbit coupling brings. The real moments on uranium, and their order, may be quite different, or they may vanish.", "r²SCAN puts the filled 5f levels of uranium too high and the empty ones too low, which can close a gap, and then makes its magnetic order unreliable.", "The ground state's two gaps alone don't show whether spin–orbit coupling has inverted the bands.", "r²SCAN+rVV10 can give a metal moments that are too large, or that the real one lacks, and can choose the wrong order."], "caution": "The crystal's structure or ground state is in some doubt; see the notes after the results.", "values": {"filled_shells": {"Rb 4p": {"electrons_per_atom": 6.0, "centre_eV": -11.68, "lower_mark_eV": -12.0, "upper_mark_eV": -11.5}, "U 6d": {"electrons_per_atom": 2.4, "centre_eV": null, "lower_mark_eV": null, "upper_mark_eV": -1.9}, "U 5f": {"electrons_per_atom": 2.9, "centre_eV": -1.02, "lower_mark_eV": -2.5, "upper_mark_eV": -0.3}, "Sn 5s": {"electrons_per_atom": 1.9, "centre_eV": -5.68, "lower_mark_eV": -8.2, "upper_mark_eV": -1.0}, "Sn 5p": {"electrons_per_atom": 1.6, "centre_eV": null, "lower_mark_eV": null, "upper_mark_eV": -2.7}, "Se 4p": {"electrons_per_atom": 4.6, "centre_eV": -2.79, "lower_mark_eV": -4.0, "upper_mark_eV": -1.8}}, "states_at_the_fermi_level_per_eV_per_atom": 0.21, "mean_states_per_eV_per_atom_in_ranges_from_the_fermi_level": {"−1.5 to 0 eV": 0.36, "−0.3 to 0 eV": 0.22, "0 to 0.3 eV": 0.19, "0 to 1.5 eV": 0.78}, "shares_at_the_fermi_level_percent": {"U 5f": 80, "Se 4p": 11, "U 6d": 5, "the rest": 3}, "states_at_the_fermi_level_per_eV_per_atom_of_its_element": {"U 6d": 0.059, "U 5f": 0.92, "Sn 5s": 0.008, "Sn 5p": 0.003, "Se 4p": 0.043}}, "structure": {"cell": {"a": 7.323, "b": 12.722, "c": 8.271, "beta": 106.04}, "sites": [["Rb", "4g", 0, 0.159, 0], ["U", "4h", 0, 0.3339, 0.5], ["Sn", "2c", 0, 0, 0.5], ["Se", "4i", 0.2906, 0, 0.3039], ["Se", "8j", 0.2357, 0.1758, 0.6949]], "relaxed_in": "r²SCAN+rVV10", "starting_structure": "a calculated one from the Alexandria database"}, "ground_state": {"method": "r²SCAN+rVV10", "program": "our DFT code", "energy_above_hull_meV_per_atom": 1, "magnetic_order": "ferromagnetic", "kind_of_order_is_decided_in_this_method": false}, "notes_on_the_results": {"notes": ["Part of U 6d lies far down, among the s bands, which pull its lower mark down to −13.0 eV, and can pull its centre too, which comes out at −4.50 eV, so neither is given as a value.", "Part of Sn 5p lies far down, among the s bands, which pull its lower mark down to −11.6 eV, and can pull its centre too, which comes out at −4.30 eV, so neither is given as a value.", "Energies are from the Fermi level, and states are counted down to −12 eV, or −17 for Rb 4p, U 6d, Sn 5s, Sn 5p and Se 4p. A shell may have gaps between its marks, so its centre is a mean and needn't be a level. Weight in a distant band can pull a mark far out, and the centre too.", "Within 1.5 eV of the Fermi level the density of states, per eV and atom and averaged over about 0.1 eV, is highest (3.00) at +1.45 eV. Unaveraged, it is under 0.002, as in a gap or a very light band, from about −1.68 to −1.23 eV.", "The remaining notes are on the crystal's structure and ground state.", "The magnetic order is undecided, since the lowest states are too close to rank with confidence."]}, "run_times": {"this_property": ["Our DFT code, r²SCAN+rVV10 single point with density of states (11 atoms, 180 k-points, 1,089-point k-mesh for the density of states, spin-polarised): 4.0 min on 16 vCPUs (Intel Xeon)."]}}